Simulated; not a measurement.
{"formula": "BiOI", "space_group": "P4/nmm", "property": "an insulator's gap by GW with its levels iterated, and r²SCAN's screening held", "method": {"name": "evGW₀, starting from the crystal as relaxed in r²SCAN+rVV10", "program": "VASP 6.6.1; our DFT code", "as_run": ["evGW₀, by VASP on top of our DFT code's G₀W₀, on the structure that r²SCAN+rVV10 relaxed in our DFT code, without spin–orbit coupling or phonons. The levels in G are iterated, while the orbitals and the screening stay r²SCAN's."], "by_quantity": ["band gap, least direct gap: evGW₀"], "in_general": "The quasiparticle levels are put back into the Green's function until they reproduce themselves, while the orbitals and the screening stay r²SCAN's. That suits s and p semiconductors, and fails where r²SCAN's bands are poor. Spin–orbit coupling and phonons are left out. On nine simple solids it missed measured gaps, with phonons' effect removed, by 0.1 eV on average and 0.4 at worst. Our DFT code calculates the first step and VASP the further cycles. Our own scripts extrapolate the first step in plane waves and k-points, add the cycles' change, and interpolate onto denser bands."}, "notes": ["evGW₀, by VASP on top of our DFT code's G₀W₀, on the structure that r²SCAN+rVV10 relaxed in our DFT code, without spin–orbit coupling or phonons. The levels in G are iterated, while the orbitals and the screening stay r²SCAN's.", "Spin–orbit coupling on Bi and I can narrow the gap by tenths of an eV or more where their p or d states form a band edge, above all a degenerate one."], "values": {"band_gap_by_evGW₀_in_eV": 2.91, "least_direct_gap_by_evGW₀_in_eV": 3.18}, "structure": {"origin_choice": 2, "cell": {"a": 3.991, "c": 9.24}, "sites": [["Bi", "2c", 0.25, 0.25, 0.1318], ["O", "2a", 0.75, 0.25, 0], ["I", "2c", 0.25, 0.25, 0.6689]], "relaxed_in": "r²SCAN+rVV10", "starting_structure": "a measured one from the Crystallography Open Database"}, "notes_on_the_results": {"notes": ["Band gap by evGW₀: 2.91 eV, indirect, from a point near k = (0.4, 0, 0.47) to Z. The least direct gap is 3.18 eV, at Z. Here k is in the reciprocal axes of the conventional cell.", "Between the two edge states r²SCAN gives a gap of 1.93 eV, one step of GW from it gives 2.76 and evGW₀ gives 2.91.", "One step keeps only the share Z of the correction, 0.78 at the top and 0.81 at the bottom, and iterating the levels restores part of the rest.", "Convergence: the first step is our DFT code's, extrapolated in its k-mesh and basis, with a remainder that is fitted to higher cutoffs in small cells. What the cycles add to it is VASP's, on 16 k-points with the screening cut off at 100 eV. The numerical error is about ±0.09 eV, its largest part from the first step's extrapolations."], "on_the_method": {"caveats": ["The numerical error is about ±0.09 eV, its largest part from the first step's extrapolations."], "uncertainty_of_the_calculation": {"band gap": "0.09 eV"}}}, "run_times": {"this_calculation": ["Our DFT code, G₀W₀@r²SCAN quasiparticle energies with their ground state, 6 runs (6 atoms): from 24 s (4 k-points, 372 bands, 100 eV screening cutoff) to 7.6 min (4 k-points, 1,447 bands, 260 eV screening cutoff) on 4 vCPUs, summing to 15 min.", "Our DFT code, r²SCAN+rVV10 single point with band energies (6 atoms, 64 k-points, bands at 6 k-points): 8 s on 4 vCPUs (Intel Xeon)."]}}